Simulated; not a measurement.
{"formula": "Pb2Nb2O3(SeO3)4", "space_group": "C2/c", "property": "formation and cohesive energy", "units": {"formation energy": "eV per atom", "cohesive energy": "eV per atom"}, "notes": ["The measured volume is a single paper's, mostly at room temperature, and other papers' can differ from it by 1 or 2%.", "These energies are for 0 K, without zero-point motion, and without spin–orbit coupling unless their method names it.", "The starting structure is a measured one from the Crystallography Open Database, with 46 atoms in the primitive cell.", "A method without structure_from relaxed the crystal itself. Its time sums all of its runs on this crystal, with any search of magnetic orders. A method with structure_from starts from that ground state, whose runs its time leaves out, and so does one with relaxed_again_from, which then relaxes the crystal by its own method. Runs on elements and free atoms, which many crystals share, are mostly left out too. Machines differ, so like runs' times can differ severalfold. K-points are counted before symmetry."], "calculated": {"the local density approximation": [{"method": "LDA", "program": "our DFT code", "notes": ["Its PAW files were made for PBE, and in tests two programs' LDA formation energies typically differed by 0.01 eV per atom, and by 0.02 in oxides."], "values": {"formation energy": -1.721}, "volume_above_measured_percent": -4.4, "vCPU_hours": 0.73, "longest_run": "Our DFT code, LDA single point with band energies (46 atoms, 15 k-points, bands at 42 k-points): 56 s on 16 vCPUs (Intel Xeon)"}], "GGAs": [{"method": "BLYP", "program": "our DFT code", "values": {"formation energy": -1.512}, "volume_above_measured_percent": 12.3, "vCPU_hours": 0.8, "longest_run": "Our DFT code, BLYP relaxation (46 atoms, 15 k-points, 11 steps): 92 s on 16 vCPUs (AMD EPYC)"}, {"method": "PBE", "program": "VASP 6.6.1", "values": {"formation energy": -1.464}, "volume_above_measured_percent": 7.3}, {"method": "PBE", "program": "our DFT code", "values": {"formation energy": -1.467}, "volume_above_measured_percent": 7.2, "vCPU_hours": 0.66, "longest_run": "Our DFT code, PBE single point with band energies (46 atoms, 15 k-points, bands at 39 k-points): 51 s on 16 vCPUs (Intel Xeon)"}, {"method": "PBEsol", "program": "our DFT code", "values": {"formation energy": -1.513}, "volume_above_measured_percent": 0.7, "vCPU_hours": 1.1, "longest_run": "Our DFT code, PBEsol relaxation (46 atoms, 15 k-points, 8 steps): 2.1 min on 16 vCPUs (Intel Xeon)"}, {"method": "PBEsol", "program": "VASP 6.6.1", "values": {"formation energy": -1.513}, "volume_above_measured_percent": 0.9}, {"method": "revPBE", "program": "our DFT code", "values": {"formation energy": -1.341}, "volume_above_measured_percent": 13.2, "vCPU_hours": 0.69, "longest_run": "Our DFT code, revPBE single point with band energies (46 atoms, 15 k-points, bands at 38 k-points): 41 s on 16 vCPUs (AMD EPYC)"}, {"method": "RPBE", "program": "our DFT code", "values": {"formation energy": -1.342}, "volume_above_measured_percent": 15.2, "vCPU_hours": 0.79, "longest_run": "Our DFT code, RPBE relaxation (46 atoms, 15 k-points, 12 steps): 61 s on 16 vCPUs (AMD EPYC)"}], "GGAs with dispersion forces": [{"method": "BEEF-vdW", "program": "VASP 6.6.1", "values": {"formation energy": -1.466}, "volume_above_measured_percent": 8.8}, {"method": "optB86b-vdW", "program": "VASP 6.6.1", "values": {"formation energy": -1.564}, "volume_above_measured_percent": 1.3}, {"method": "optB88-vdW", "program": "VASP 6.6.1", "values": {"formation energy": -1.618}, "volume_above_measured_percent": 2.2}, {"method": "PBE+D3", "program": "our DFT code", "values": {"formation energy": -1.479}, "volume_above_measured_percent": 2.4, "vCPU_hours": 0.57, "longest_run": "Our DFT code, PBE+D3 relaxation (46 atoms, 15 k-points, 10 steps): 24 s on 16 vCPUs (Intel Xeon)"}, {"method": "rev-vdW-DF2", "program": "VASP 6.6.1", "values": {"formation energy": -1.555}, "volume_above_measured_percent": 1.8}, {"method": "revPBE+D3", "program": "our DFT code", "caution": "Some of these results are doubtful; see the notes after them.", "values": {"formation energy": -1.379}, "volume_above_measured_percent": 2.6, "vCPU_hours": 1.2, "longest_run": "Our DFT code, revPBE+D3 single point with band energies (46 atoms, 15 k-points, bands at 34 k-points): 73 s on 16 vCPUs (Intel Xeon)", "notes_on_the_results": {"notes": ["D3's coefficients change steeply with this crystal's size, which may have given it a false cell, energy, modulus or magnetic order."]}}, {"method": "rVV10", "program": "VASP 6.6.1", "values": {"formation energy": -1.587}, "volume_above_measured_percent": 3.5}, {"method": "vdW-DF-cx", "program": "VASP 6.6.1", "values": {"formation energy": -1.511}, "volume_above_measured_percent": 0.6}, {"method": "vdW-DF2", "program": "VASP 6.6.1", "values": {"formation energy": -1.652}, "volume_above_measured_percent": 9.5}, {"method": "vdW-DF3-opt2", "program": "VASP 6.6.1", "values": {"formation energy": -1.585}, "volume_above_measured_percent": 0.9}], "meta-GGAs": [{"method": "LAK", "program": "VASP 6.6.1", "values": {"formation energy": -1.659}, "volume_above_measured_percent": 4.4}, {"method": "MS2", "program": "VASP 6.6.1", "values": {"formation energy": -1.489}, "volume_above_measured_percent": 1.9}, {"method": "revTPSS", "program": "VASP 6.6.1", "notes": ["In our tests this functional took one or more elements, which it isn't run on, to energies that seem too low by over 0.1 eV per atom. A compound could do the same."], "values": {"formation energy": -1.428}, "volume_above_measured_percent": 3.4}, {"method": "r²SCAN", "program": "our DFT code", "values": {"formation energy": -1.582, "cohesive energy": 4.68}, "volume_above_measured_percent": 1.9, "vCPU_hours": 1.2, "longest_run": "Our DFT code, r²SCAN single point with band energies (46 atoms, 15 k-points, bands at 40 k-points): 53 s on 16 vCPUs (Intel Xeon)"}, {"method": "r²SCAN", "program": "VASP 6.6.1", "values": {"formation energy": -1.588, "cohesive energy": 4.66}, "volume_above_measured_percent": 2.0}, {"method": "r²SCAN+D3", "program": "our DFT code", "values": {"formation energy": -1.593}, "volume_above_measured_percent": 0.0, "vCPU_hours": 0.75, "longest_run": "Our DFT code, r²SCAN+D3 relaxation (46 atoms, 15 k-points, 10 steps): 40 s on 16 vCPUs (AMD EPYC)"}, {"method": "r²SCAN+D4", "program": "our DFT code", "values": {"formation energy": -1.619}, "volume_above_measured_percent": 0.4, "vCPU_hours": 0.7, "longest_run": "Our DFT code, r²SCAN+D4 single point with band energies (46 atoms, 15 k-points, bands at 42 k-points): 32 s on 16 vCPUs (Intel Xeon)"}, {"method": "r²SCAN+rVV10", "program": "our DFT code", "values": {"formation energy": -1.617, "cohesive energy": 4.8}, "volume_above_measured_percent": -0.7, "vCPU_hours": 2.2, "longest_run": "Our DFT code, r²SCAN+rVV10 single point with band energies (46 atoms, 15 k-points, bands at 46 k-points): 2.4 min on 16 vCPUs (Intel Xeon)"}, {"method": "SCAN", "program": "VASP 6.6.1", "values": {"formation energy": -1.594}, "volume_above_measured_percent": 1.2}, {"method": "r²SCAN+rVV10, corrected for spin–orbit coupling", "program": "our DFT code", "structure_from": "r²SCAN+rVV10", "spin_orbit_shift_from": {"formation energy": "r²SCAN+rVV10+SOC in our DFT code"}, "values": {"formation energy": -1.585}, "vCPU_hours": 0.8, "longest_run": "Our DFT code, r²SCAN+rVV10+SOC single point with band energies (46 atoms, 15 k-points, bands at 14 k-points): 3.0 min on 16 vCPUs (AMD EPYC)"}, {"method": "r²SCAN, corrected for spin–orbit coupling", "program": "our DFT code", "structure_from": "r²SCAN", "spin_orbit_shift_from": {"formation energy": "r²SCAN+SOC in our DFT code"}, "values": {"formation energy": -1.55}, "vCPU_hours": 0.32, "longest_run": "Our DFT code, r²SCAN+SOC single point with band energies (46 atoms, 9 k-points, bands at 14 k-points): 73 s on 16 vCPUs (Intel Xeon)"}], "hybrid functionals": [{"method": "B3LYP", "program": "our DFT code", "values": {"formation energy": -1.562}, "volume_above_measured_percent": 7.6, "vCPU_hours": 6.1, "longest_run": "Our DFT code, B3LYP relaxation (46 atoms, 6 k-points, 10 steps): 12 min on 16 vCPUs (Intel Xeon)"}, {"method": "HSE06", "program": "our DFT code", "values": {"formation energy": -1.472}, "volume_above_measured_percent": 3.6, "vCPU_hours": 4.3, "longest_run": "Our DFT code, HSE06 relaxation (46 atoms, 6 k-points, 8 steps): 6.5 min on 16 vCPUs (Intel Xeon)"}, {"method": "HSE06", "program": "VASP 6.6.1", "values": {"formation energy": -1.475}, "volume_above_measured_percent": 3.3}, {"method": "HSE06+D3", "program": "our DFT code", "values": {"formation energy": -1.465}, "volume_above_measured_percent": -1.4, "vCPU_hours": 3.7, "longest_run": "Our DFT code, HSE06 single point with band energies (46 atoms, 9 k-points, bands at 3 k-points): 3.4 min on 16 vCPUs (Intel Xeon)"}, {"method": "HSEsol", "program": "our DFT code", "values": {"formation energy": -1.524}, "volume_above_measured_percent": -0.9, "vCPU_hours": 14, "longest_run": "Our DFT code, HSEsol relaxation (46 atoms, 6 k-points, 8 steps): 41 min on 16 vCPUs (Intel Xeon)"}, {"method": "PBE0", "program": "our DFT code", "values": {"formation energy": -1.485}, "volume_above_measured_percent": 3.3, "vCPU_hours": 2.5, "longest_run": "Our DFT code, PBE0 relaxation (46 atoms, 6 k-points, 8 steps): 3.5 min on 16 vCPUs (AMD EPYC)"}, {"method": "r²SCAN0", "program": "our DFT code", "values": {"formation energy": -1.565}, "volume_above_measured_percent": 0.3, "vCPU_hours": 3.3, "longest_run": "Our DFT code, r²SCAN0 relaxation (46 atoms, 6 k-points, 10 steps): 5.2 min on 16 vCPUs (Intel Xeon)"}, {"method": "r²SCANh", "program": "our DFT code", "values": {"formation energy": -1.574}, "volume_above_measured_percent": 1.3, "vCPU_hours": 2.6, "longest_run": "Our DFT code, r²SCANh single point with band energies (46 atoms, 9 k-points, bands at 3 k-points): 3.4 min on 16 vCPUs (Intel Xeon)"}, {"method": "HSE06, corrected for spin–orbit coupling", "program": "our DFT code", "structure_from": "HSE06", "spin_orbit_shift_from": {"formation energy": "r²SCAN+SOC in our DFT code"}, "values": {"formation energy": -1.44}, "vCPU_hours": 5.6, "longest_run": "Our DFT code, HSE06+SOC single point with band energies (46 atoms, 9 k-points, bands at 3 k-points): 9.1 min on 32 vCPUs (AMD EPYC)"}]}, "without_a_value": [{"methods": ["AM05 in VASP"], "why": "It ran, and gave no value of this that we count. Its report says: Elemental O couldn't be calculated in AM05, so there is no formation energy."}, {"methods": ["r²SCAN in ABINIT"]}, {"methods": ["r²SCAN-L in VASP"], "why": "Our set-up doesn't run it."}, {"methods": ["OFR2 in VASP"], "why": "Our set-up doesn't run it."}]}